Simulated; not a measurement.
{"formula": "Ba3Al10GeO20", "space_group": "C2/m", "property": "electric field gradients and quadrupole couplings", "method": {"name": "r²SCAN", "program": "dft", "known_error": "In our tests on 74 crystals, 83 quadrupole couplings of various elements lay typically 10% from the measured ones, and within 25% four times in five, though small ones can be far off."}, "notes": ["The gradients are for atoms at rest. Vzz is the tensor's principal value of largest size. A coupling is the size of eQVzz/h, for the isotope's tabulated quadrupole moment Q (Stone, IAEA, INDC(NDS)-0833, 2021). A site's number counts its element's sites in the structure's order.", "The remaining notes are on the crystal's structure and ground state.", "The gap in r²SCAN is typically 20 to 30% too narrow, by our tests."], "caution": "Some of these results are doubtful; see the notes after them.", "structure": {"cell": {"a": 15.6, "b": 11.344, "c": 4.956, "beta": 107.66}, "sites": [["Ba", "2a", 0, 0, 0], ["Ba", "4i", 0.2785, 0, 0.2527], ["Al", "4h", 0, 0.366, 0.5], ["Al", "8j", 0.1359, 0.2888, 0.1656], ["Al", "8j", 0.1466, 0.14, 0.6609], ["Ge", "2b", 0, 0.5, 0], ["O", "4i", 0.1056, 0, 0.5364], ["O", "4i", 0.4376, 0, 0.6157], ["O", "8j", 0.0693, 0.3809, 0.8922], ["O", "8j", 0.0855, 0.2569, 0.4387], ["O", "8j", 0.138, 0.1526, 0.0039], ["O", "8j", 0.2392, 0.3572, 0.3091]], "relaxed_in": "r²SCAN", "starting_structure": "a guess, made by putting other elements into another crystal's structure, and relaxing or resizing it with learned potentials"}, "values": {"sites": {"Ba1": {"Vzz_1e21_V_per_m2": -15.1, "asymmetry": 0.53, "isotope": "137Ba", "quadrupole_coupling_size_MHz": 86.3, "highest_NQR_line_MHz": 45.1}, "Ba2": {"Vzz_1e21_V_per_m2": -10.4, "asymmetry": 0.7, "isotope": "137Ba", "quadrupole_coupling_size_MHz": 59.5, "highest_NQR_line_MHz": 32.1}, "Al1": {"Vzz_1e21_V_per_m2": -0.27, "asymmetry": 0.35, "Vzz_axis": "towards a neighbouring O", "isotope": "27Al", "quadrupole_coupling_size_MHz": 0.966, "highest_NQR_line_MHz": 0.283}, "Al2": {"Vzz_1e21_V_per_m2": -1.55, "asymmetry": 0.37, "Vzz_axis": "at 18° to its shortest bond (to O)", "isotope": "27Al", "quadrupole_coupling_size_MHz": 5.5, "highest_NQR_line_MHz": 1.61}, "Al3": {"Vzz_1e21_V_per_m2": 0.59, "asymmetry": 0.38, "Vzz_axis": "at 75° to its shortest bond (to O)", "isotope": "27Al", "quadrupole_coupling_size_MHz": 2.09, "highest_NQR_line_MHz": 0.61}, "Ge": {"Vzz_1e21_V_per_m2": -5.02, "asymmetry": 0.22, "isotope": "73Ge", "quadrupole_coupling_size_MHz": 23.8, "highest_NQR_line_MHz": 3.95}, "O1": {"Vzz_1e21_V_per_m2": 3.8, "asymmetry": 0.19, "isotope": "17O", "quadrupole_coupling_size_MHz": 2.35, "highest_NQR_line_MHz": 0.701}, "O2": {"Vzz_1e21_V_per_m2": 5.43, "asymmetry": 0.87, "isotope": "17O", "quadrupole_coupling_size_MHz": 3.36, "highest_NQR_line_MHz": 0.909}, "O3": {"Vzz_1e21_V_per_m2": -5.98, "asymmetry": 0.5, "isotope": "17O", "quadrupole_coupling_size_MHz": 3.7, "highest_NQR_line_MHz": 1.06}, "O4": {"Vzz_1e21_V_per_m2": -4.43, "asymmetry": 0.43, "isotope": "17O", "quadrupole_coupling_size_MHz": 2.74, "highest_NQR_line_MHz": 0.795}, "O5": {"Vzz_1e21_V_per_m2": 2.44, "asymmetry": 0.8, "isotope": "17O", "quadrupole_coupling_size_MHz": 1.51, "highest_NQR_line_MHz": 0.412}, "O6": {"Vzz_1e21_V_per_m2": 3.74, "asymmetry": 0.33, "isotope": "17O", "quadrupole_coupling_size_MHz": 2.31, "highest_NQR_line_MHz": 0.679}}}, "ground_state": {"method": "r²SCAN", "program": "dft", "energy_above_hull_meV_per_atom": 0, "magnetic_order": "none"}, "notes_on_the_results": {"notes": ["By Löwdin's projections, Al1's p orbital along the axis of Vzz holds 0.41 electrons, and the two across it 0.41 each on average; Al2's p orbital along the axis of Vzz holds 0.42 electrons, and the two across it 0.39 each on average; Al3's p orbital along the axis of Vzz holds 0.41 electrons, and the two across it 0.40 each on average. These counts move charge from anions to cations, so they compare only between sites with like neighbours, and to about 0.03 electron. In our tests an imbalance of under 0.2 electron followed the gradient poorly.", "Where the asymmetry is near 1, Vzz's sign and axis say little."]}, "run_times": {"this_property": ["r²SCAN single point with electric field gradients (34 atoms, 96 k-points): 14 s on 16 vCPUs (AMD EPYC).", "r²SCAN single point (34 atoms, 96 k-points): 17 s on 16 vCPUs (AMD EPYC).", "Together these used 8.3 vCPU-minutes."]}}